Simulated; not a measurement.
{"formula": "MgTi2Sn", "space_group": "P4/mmm", "property": "orbital make-up of the electronic states", "method": {"name": "r²SCAN, with Löwdin's projections of the states", "program": "our DFT code", "known_error": "In our tests on 61 crystals, our DFT code and VASP agreed within 0.05 eV on a centre and 1 point on a share nine times in ten, but another choice of orbitals often changes a share by 10 to 60% of itself, and typically moves a centre by 0.1 eV, or by 0.3 for an early metal's d and 0.7 for a metal's p."}, "notes": ["Our DFT code projects the states on free atoms' orbitals, made orthogonal by Löwdin's method, and our own script averages over energy, so counts and shares are approximate.", "A shell's centre is the mean energy of the middle 80% of its filled states, over all its element's atoms, and its marks are the means around their 10% and 90% points. Its count includes its share of the bonds, so a formally empty shell has one too.", "Energies are from the Fermi level, and states are counted down to −17 eV. A shell may have gaps between its marks, so its centre is a mean and needn't be a level. Weight in a distant band can pull a mark far out, and the centre too.", "Densities of states are of both spins, and are converged to about 5%, except beside narrow peaks and in dips. Those at the Fermi level are averaged over about 0.1 eV, so beside a steep edge they take in its tail.", "The rest of the states lies in shells that aren't named, such as most elements' outer s, or in no orbital, as between the atoms. Most metals' empty p shells aren't projected on, so their neighbours' counts and shares take in part of that weight.", "These states are calculated without spin–orbit coupling, which would split Sn 5p.", "The remaining notes are on the crystal's structure and ground state.", "r²SCAN can give a metal moments that are too large, or that the real one lacks, and can choose the wrong order."], "caution": "The crystal's structure or ground state is in some doubt; see the notes after the results.", "structure": {"cell": {"a": 4.178, "c": 4.378}, "sites": [["Mg", "1a", 0, 0, 0], ["Ti", "2e", 0, 0.5, 0.5], ["Sn", "1c", 0.5, 0.5, 0]], "relaxed_in": "r²SCAN", "starting_structure": "a calculated one from the Alexandria database"}, "values": {"filled_shells": {"Ti 3d": {"electrons_per_atom": 3.0, "centre_eV": -1.38, "lower_mark_eV": -3.4, "upper_mark_eV": -0.3}, "Sn 5s": {"electrons_per_atom": 1.5, "centre_eV": -8.22, "lower_mark_eV": -9.3, "upper_mark_eV": -4.8}, "Sn 5p": {"electrons_per_atom": 3.6, "centre_eV": -3.12, "lower_mark_eV": -5.1, "upper_mark_eV": -1.3}}, "states_at_the_fermi_level_per_eV_per_atom": 0.61, "mean_states_per_eV_per_atom_in_ranges_from_the_fermi_level": {"−1.5 to 0 eV": 0.75, "−0.3 to 0 eV": 0.64, "0 to 0.3 eV": 0.51, "0 to 1.5 eV": 0.9}, "shares_at_the_fermi_level_percent": {"Ti 3d": 86, "Sn 5p": 6, "the rest": 7}, "states_at_the_fermi_level_per_eV_per_atom_of_its_element": {"Ti 3d": 1.05, "Sn 5s": 0.008, "Sn 5p": 0.16}}, "ground_state": {"method": "r²SCAN", "program": "our DFT code", "energy_above_hull_meV_per_atom": 87, "magnetic_order": "antiferromagnetic"}, "notes_on_the_results": {"notes": ["Within 1.5 eV of the Fermi level the density of states, per eV and atom and averaged over about 0.1 eV, is highest (1.36) at the upper end of that range. Within 1.5 eV of the Fermi level it is lowest (0.48) at +0.15 eV.", "The remaining notes are on the crystal's structure and ground state.", "In its magnetic order, a distortion strains the crystal by up to 0.5%, which is averaged out in the structure that is given."]}, "run_times": {"this_property": ["Our DFT code, r²SCAN single point with density of states (8 atoms, 288 k-points, 1,815-point k-mesh for the density of states, spin-polarised): 67 s on 16 vCPUs (Intel Xeon)."]}}